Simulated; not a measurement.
{"formula": "Rh2Si", "space_group": "Pnma", "property": "relaxed structure and ground state", "method": {"name": "RPBE", "program": "dft", "in_general": "The crystal is relaxed with density functional theory in a plane-wave PAW code, using RPBE, a GGA functional, with spin. DFT starts from a learned potential's guess (PET-MAD or PET-OMat) where that lies near the starting structure, and from the starting structure too where the guess goes far. A few collinear magnetic orders are tried wherever a moment survives, and the relaxation keeps the starting symmetry unless such an order lowers it. All this is at 0 K, for perfectly ordered crystals, without zero-point energy, spin–orbit coupling, a Hubbard U or long-range dispersion forces."}, "values": {"volume_Å3_per_atom": 13.65, "density_g_per_cm3": 9.48, "formation_energy_eV_per_atom": -0.704, "band_gap_eV": 0.0, "magnetic_order": "none"}, "structure": {"cell": {"a": 5.527, "b": 3.975, "c": 7.455}, "sites": [["Rh", "4c", 0.0261, 0.25, 0.1959], ["Rh", "4c", 0.1586, 0.25, 0.5702], ["Si", "4c", 0.2233, 0.25, 0.8938]], "relaxed_in": "RPBE", "starting_structure": "a calculated one from the Materials Project", "before_relaxation": {"space_group": "Pnma", "cell": {"a": 5.457, "b": 3.926, "c": 7.376}, "sites": [["Rh", "4c", 0.027, 0.25, 0.1964], ["Rh", "4c", 0.159, 0.25, 0.5699], ["Si", "4c", 0.2232, 0.25, 0.8937]]}}, "notes_on_the_results": {"notes": ["Relaxed Rh₂Si: space group Pnma, 12 atoms in the primitive cell, 13.65 Å³ per atom, 9.48 g/cm³", "Neighbours: Rh1 has 5 Si (1 at 2.50, 2 at 2.51 and 2 at 2.84 Å) and 8 Rh at 2.80 to 2.88 Å. Rh2 has 5 Si (4 at 2.42 to 2.47 and 1 at 3.13 Å) and 8 Rh at 2.80 to 2.88 Å. Si has 10 Rh (7 at 2.42 to 2.51 and 3 at 2.84 to 3.13 Å). The shortest Si–Si distance is 3.50 Å.", "Formation energy: −0.704 eV per atom, from fcc Rh (space group Fm-3m) and Si (space group Fd-3m).", "Magnetism: no moments. No lower state came from starting with parallel or opposed spins.", "Band gap (RPBE): none, so it is a metal. The density of states at the Fermi level, averaged over about 0.1 eV, is 0.85 per eV per atom."]}, "run_times": {"this_calculation": ["RPBE single point, 11 runs (12 atoms): from 5 s (200 k-points, light settings) to 20 s (200 k-points, spin-polarised, light settings) on 4 vCPUs (AMD EPYC), summing to 2.2 min.", "RPBE relaxation (12 atoms, 240 k-points, 7 steps): 8 s on 16 vCPUs (Intel Xeon).", "RPBE single point with band energies (12 atoms, 280 k-points, bands at 254 k-points): 9 s on 16 vCPUs (AMD EPYC).", "Together these used 13 vCPU-minutes."]}}